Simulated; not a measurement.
{"formula": "Y2Ni16Zn", "space_group": "R3m", "property": "magnetic ground state among collinear orders", "method": {"name": "r²SCAN", "program": "dft", "known_error": "On metals of V to Ni other than oxides and halides in our tests, it told rightly whether a magnet has a net moment or is an antiferromagnet in 82 of 96, made strong magnets' net moments 14% too large on average, and gave moments to 13 of 22 that have no magnetic order. Its competing phases and elements may have used any of our builds. Put on one zero, their energies agreed within 0.13 meV per atom in nine of ten, but about one magnetic run in fifty ended in another state."}, "notes": ["The moments are spins alone, and a site's is that within a sphere whose radius is about 0.4 of its atom's shortest bond.", "A label such as Y1 counts that element's sites, in the structure's order.", "Moments that are too large can reverse the polarisation's sign, as they do in iron.", "In our tests r²SCAN made most magnetic metals' net moments too large, a few by over half. A weak moment can be several times too large, and even a large one may not be real."], "caution": "Some of these results are doubtful; see the notes after them.", "structure": {"cell": {"a": 8.237, "c": 11.984}, "sites": [["Y", "3a", 0, 0, 0], ["Y", "3a", 0, 0, 0.3138], ["Ni", "3a", 0, 0, 0.5537], ["Ni", "9b", 0.1657, 0.8343, 0.488], ["Ni", "9b", 0.1671, 0.8329, 0.1431], ["Ni", "9b", 0.166, 0.834, 0.8332], ["Ni", "18c", -0.0001, 0.2948, 0.6543], ["Zn", "3a", 0, 0, 0.7499]], "relaxed_in": "r²SCAN", "starting_structure": "a calculated one from the Alexandria database"}, "values": {"magnetic_order": "ferromagnetic", "kind_of_order_is_decided_in_this_method": true, "net_moment_μB_per_formula_unit": 7.18, "magnetisation_T": 0.36, "site_moments_μB": {"Y1": -0.09, "Y2": -0.08, "Ni1": 0.49, "Ni2": 0.54, "Ni3": 0.52, "Ni4": 0.5, "Ni5": 0.56}, "spin_polarisation_at_fermi_level_percent": -70, "list_of_orders": [{"order": "parallel spins", "energy_meV_per_magnetic_atom": 0}, {"order": "spins opposed in half of the Ni2–Ni5 pairs at 2.35 Å, none of the Ni3–Ni5 pairs at 2.47 Å and all of the Ni5–Ni5 pairs at 4.03 Å (0.4 μB on Ni)", "energy_meV_per_magnetic_atom": 30}, {"order": "spins opposed in half of the Ni2–Ni5 pairs at 2.35 Å, all of the Ni3–Ni5 pairs at 2.47 Å and all of the Ni5–Ni5 pairs at 4.03 Å (0.3 μB on Ni)", "energy_meV_per_magnetic_atom": 31}]}, "ground_state": {"method": "r²SCAN", "program": "dft", "energy_above_hull_meV_per_atom": 17}, "notes_on_the_results": {"notes": ["By their coarse meshes of k-points, the list's energies can be several meV off.", "The polarisation is averaged over about 0.1 eV, and is negative since it favours the minority spin.", "This is the lowest state found from 30 collinear starts. The list's distances and energies, per Ni, are from rougher runs with fewer k-points, on the structure relaxed from parallel spins. With the two compared states relaxed and with the full k-points, the best other state lies 29 meV per Ni higher. The list leaves out further states, from +34 up."]}}